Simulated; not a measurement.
{"formula": "AgZrTiS4", "space_group": "Imm2", "property": "relaxed structure and formation energy", "method": {"name": "r²SCAN", "program": "dft", "known_error": "On compounds other than oxides and halides in our tests, it missed measured formation enthalpies by 0.06 eV per atom and volumes by 1.6% on average. Its competing phases and elements may have used any of our builds. Put on one zero, their energies agreed within 0.13 meV per atom in nine of ten, but about one magnetic run in fifty ended in another state."}, "notes": ["A learned potential took the relaxation's first steps, and DFT finished it. No distortion of lower symmetry was looked for, except any that an order of spins or orbitals brings, so the crystal may be unstable against one.", "The hull is built from a list of measured and predicted phases of these elements, in the same method. Most of those were relaxed by a learned potential and then loosely by DFT, which in a few left the potential's cell as it was.", "In our tests the cohesive energies of 22 transition metals missed by 0.4 eV per atom on average, and a compound carries its elements' errors in proportion.", "The states at the Fermi level are averaged over about 0.1 eV.", "A label such as Ag1 counts that element's sites, in the structure's order.", "Our list of phases has no other structure of this formula, so none was compared.", "Without a U, r²SCAN can turn an insulating sulfide or selenide with moments into a metal, as r²SCAN did GaV₄S₈ in our tests, though most such metals had no gap in HSE06 either.", "r²SCAN can give a metal moments that are too large, or that the real one lacks, and can choose the wrong order."], "caution": "Some of these results are doubtful; see the notes after them.", "values": {"formation_energy_eV_per_atom": -1.382, "energy_above_hull_meV_per_atom": 30, "cohesive_energy_eV_per_atom": 4.96, "band_gap_eV": 0.0, "states_at_fermi_level_per_eV_per_atom": 0.31, "unenhanced_sommerfeld_coefficient_mJ_per_K2_per_mol_of_atoms": 0.74, "density_g_per_cm3": 4.27, "volume_Å3_per_atom": 20.86, "magnetic_order": "ferromagnetic", "kind_of_order_is_decided_in_this_method": false, "net_moment_μB_per_formula_unit": 0.9, "dimensions_of_bonding": 3, "is_polar": true, "nearest_neighbours_Å": {"Ti–S": 2.44, "Ag–S": 2.46, "Zr–S": 2.52}, "neighbours": {"Ag1": "4 S (2 at 2.46 and 2 at 2.47 Å) [AgS₄ tetrahedron, angles 105 to 115°]", "Ag2": "4 S (2 at 2.46 and 2 at 2.53 Å) [AgS₄ tetrahedron, angles 98 to 127°]", "Zr": "6 S at 2.52 to 2.61 Å [ZrS₆ octahedron, angles 83 to 99°]", "Ti": "6 S at 2.44 to 2.55 Å [TiS₆ octahedron, angles 79 to 96°]", "S1 and S2": "1 Ti at 2.49 to 2.50 Å, 1 Ag at 2.47 to 2.53 Å and 2 Zr at 2.58 to 2.59 Å", "S3 and S4": "1 Ag at 2.46 Å, 1 Zr at 2.52 to 2.61 Å and 2 Ti at 2.44 to 2.55 Å"}, "shortest_distances_of_other_pairs_Å": {"Ti–Ti": 3.39, "Zr–Ti": 3.72, "Zr–Zr": 3.79}, "lowest_mixture_of_other_formulas": [{"formula": "AgTi4S8", "space_group": "C2/m", "share_of_atoms": 0.464, "formation_energy_eV_per_atom": -1.387, "structure_is_by_analogy": true}, {"formula": "ZrS2", "space_group": "P-3m1", "share_of_atoms": 0.429, "formation_energy_eV_per_atom": -1.793, "structure_is_from": "the Materials Project"}, {"formula": "Ag", "share_of_atoms": 0.107}], "energy_above_that_mixture_meV_per_atom": 30}, "structure": {"cell": {"a": 7.333, "b": 7.622, "c": 10.451}, "sites": [["Ag", "2a", 0, 0, 0], ["Ag", "2b", 0, 0.5, 0.2794], ["Zr", "4d", 0, 0.2488, 0.6239], ["Ti", "4c", 0.2686, 0, 0.3829], ["S", "4c", 0.2399, 0, 0.6204], ["S", "4c", 0.2668, 0, 0.144], ["S", "4d", 0, 0.2115, 0.3838], ["S", "4d", 0, 0.2712, 0.8731]], "relaxed_in": "r²SCAN", "before_relaxation": {"source": "a calculated one from the Alexandria database", "space_group": "Imma", "cell": {"a": 7.338, "b": 7.617, "c": 10.543}, "sites": [["Ag", "4e", 0, 0.25, 0.6373], ["Zr", "4a", 0, 0, 0], ["Ti", "4c", 0.25, 0.25, 0.25], ["S", "8h", 0, 0.0295, 0.2446], ["S", "8i", 0.2381, 0.25, 0.0138]]}}, "notes_on_the_results": {"notes": ["The crystal's relaxation began in space group Imma with 14 atoms in the primitive cell, and didn't keep that symmetry.", "Through its 4 S, each Ag shares corners with 6 Zr and 6 Ti. Through its 6 S, Zr shares edges with 2 Zr and 4 Ti, and corners with 6 Ag. Through its 6 S, Ti shares edges with 4 Zr and 2 Ti, and corners with 6 Ag.", "The formation energy is relative to fcc Ag, ω-Zr (lower in r²SCAN than its usual form), ω-Ti (lower in r²SCAN than its usual form) and orthorhombic S₈.", "The magnetic order is undecided, since the lowest states are too close to rank with confidence."]}, "run_times": {"relaxation_and_ground_state": ["The learned potential PET-MAD, first guess at the structure, which DFT may not use (14 atoms): 10 s on 4 vCPUs (Intel Xeon).", "r²SCAN single point, 2 runs (14 atoms): 11 s (180 k-points, light settings) and 15 s (45 k-points, spin-polarised) on 4 vCPUs (AMD EPYC).", "r²SCAN single point, 18 runs (spin-polarised): from 11 s (14 atoms, 180 k-points, light settings) to 1.8 min (28 atoms, 96 k-points, light settings) on 16 vCPUs (AMD EPYC), summing to 13 min.", "r²SCAN relaxation, 4 runs (spin-polarised): from 16 s (14 atoms, 5×5×5 k-mesh, 5 steps) to 2.0 min (28 atoms, 72 k-points, 7 steps) on 16 vCPUs (AMD EPYC), summing to 6.2 min.", "r²SCAN single point, 2 runs (28 atoms, spin-polarised, light settings): 2.2 min (90 k-points) and 3.7 min (96 k-points) on 16 vCPUs (AMD EPYC).", "r²SCAN single point with band energies, 2 runs (14 atoms, 300 k-points, spin-polarised): 33 s (bands at 5 k-points) and 83 s (bands at 239 k-points) on 16 vCPUs (AMD EPYC).", "Together these used 7.2 vCPU-hours."]}}